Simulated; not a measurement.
{"formula": "SrSeO4", "space_group": "P2_1/c", "property": "Bader charges", "method": {"name": "r²SCAN, with Bader's analysis of the density", "program": "our DFT code", "known_error": "In our tests on over 100 crystals, our DFT code's and VASP's mean charges of an element differed by 0.01 e in the median, and by about 0.3 e at most, in perchlorates, where our DFT code's match a calculation with all the electrons."}, "notes": ["A Bader charge is not an oxidation state: in a salt it's usually smaller, and in an alloy it also counts how the atoms share the space.", "Our own script averages the atoms' charges, and gives any maximum of the density on a bond between two like atoms of a non-metal or metalloid to those atoms.", "The remaining notes are on the crystal's structure and ground state.", "The gap in r²SCAN is typically 20 to 30% too narrow, by our tests."], "values": {"mean_charges_e": {"Sr": 1.72, "Se": 2.98, "O": -1.17}, "mean_basin_volumes_Å3": {"Sr": 16.6, "Se": 8.1, "O": 15.7}}, "structure": {"cell": {"a": 6.87, "b": 7.355, "c": 8.665, "beta": 127.01}, "sites": [["Sr", "4e", 0.1789, 0.1568, 0.2796], ["Se", "4e", 0.3085, 0.6649, 0.1935], ["O", "4e", 0.1164, 0.6622, 0.6147], ["O", "4e", 0.1913, 0.5047, 0.2469], ["O", "4e", 0.3288, 0.6098, 0.0194], ["O", "4e", 0.4109, 0.2152, 0.1241]], "relaxed_in": "r²SCAN", "starting_structure": "a measured one from the Crystallography Open Database"}, "ground_state": {"method": "r²SCAN", "program": "our DFT code", "energy_above_hull_meV_per_atom": 0, "magnetic_order": "none"}, "run_times": {"this_property": ["Our DFT code, r²SCAN single point with Bader charges (24 atoms, 120 k-points): 9 s on 16 vCPUs (AMD EPYC)."]}}